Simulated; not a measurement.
{"formula": "KLiFeCl5", "space_group": "C2/c", "property": "band gap", "method": {"name": "HSE06, without phonons or spin–orbit coupling", "program": "dft", "known_error": "In our tests on 44 magnetic insulators of 3d metals, HSE06 missed the measured gap, mostly an edge of absorption, by 0.7 eV on average, and was usually too wide."}, "notes": ["Whether the gap is direct is judged in the zone of the magnetic cell, which is twice as large as the crystal's primitive cell and folds its bands.", "Excitations within a partly filled d shell can absorb light far below this gap.", "The remaining notes are on the crystal's structure and ground state.", "r²SCAN+U+rVV10 can choose the wrong magnetic order, or give one to a crystal that really has none."], "values": {"band_gap_eV": 2.92, "gap_type": "direct", "least_direct_gap_eV": 2.92, "sizes_of_the_largest_moments_within_atomic_spheres_μB": {"Fe": 3.94, "Cl": 0.14}}, "structure": {"cell": {"a": 8.886, "b": 11.503, "c": 8.578, "beta": 110.11}, "sites": [["K", "4e", 0, 0.3299, 0.25], ["Li", "4a", 0, 0, 0], ["Fe", "4e", 0, 0.6756, 0.25], ["Cl", "4e", 0, 0.067, 0.25], ["Cl", "8f", 0.1265, 0.2144, 0.624], ["Cl", "8f", 0.1686, 0.434, 0.9447]], "relaxed_in": "r²SCAN+U+rVV10 (U = 2.5 eV on Fe)", "starting_structure": "a calculated one from the Alexandria database"}, "ground_state": {"method": "r²SCAN+U+rVV10", "program": "dft", "energy_above_hull_meV_per_atom": 51, "band_gap_eV": 2.06, "magnetic_order": "antiferromagnetic"}, "run_times": {"this_property": ["HSE06 single point with band energies (32 atoms, 8 k-points, bands at 4 k-points, spin-polarised): 66 s on 32 vCPUs (Intel Xeon)."]}}